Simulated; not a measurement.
{"formula": "Au2ZrGa", "space_group": "Fm-3m", "property": "orbital make-up of the electronic states", "method": {"name": "r²SCAN, with Löwdin's projections of the states", "program": "our DFT code", "known_error": "In our tests on 61 crystals, our DFT code and VASP agreed within 0.05 eV on a centre and 1 point on a share nine times in ten, but another choice of orbitals often changes a share by 10 to 60% of itself, and typically moves a centre by 0.1 eV, or by 0.3 for an early metal's d and 0.7 for a metal's p."}, "notes": ["Our DFT code projects the states on free atoms' orbitals, made orthogonal by Löwdin's method, and our own script averages over energy, so counts and shares are approximate.", "A shell's centre is the mean energy of the middle 80% of its filled states, over all its element's atoms, and its marks are the means around their 10% and 90% points. Its count includes its share of the bonds, so a formally empty shell has one too.", "Energies are from the Fermi level, and states are counted down to −12 eV, or −17 for Zr 4d, Ga 4s and Ga 4p. A shell may have gaps between its marks, so its centre is a mean and needn't be a level. Weight in a distant band can pull a mark far out, and the centre too.", "Densities of states are of both spins, and are converged to about 5%, except beside narrow peaks and in dips. Those at the Fermi level are averaged over about 0.1 eV, so beside a steep edge they take in its tail.", "The rest of the states lies in shells that aren't named, such as most elements' outer s, or in no orbital, as between the atoms. Most metals' empty p shells aren't projected on, so their neighbours' counts and shares take in part of that weight.", "These states are calculated without spin–orbit coupling, which would split Au 5d."], "values": {"filled_shells": {"Au 5d": {"electrons_per_atom": 9.5, "centre_eV": -5.61, "lower_mark_eV": -6.7, "upper_mark_eV": -4.0}, "Zr 4d": {"electrons_per_atom": 3.1, "centre_eV": -3.32, "lower_mark_eV": -7.0, "upper_mark_eV": -0.6}, "Ga 4s": {"electrons_per_atom": 1.3, "centre_eV": -7.22, "lower_mark_eV": -9.6, "upper_mark_eV": -2.3}, "Ga 4p": {"electrons_per_atom": 2.6, "centre_eV": -3.92, "lower_mark_eV": -7.3, "upper_mark_eV": -0.9}}, "states_at_the_fermi_level_per_eV_per_atom": 0.3, "mean_states_per_eV_per_atom_in_ranges_from_the_fermi_level": {"−1.5 to 0 eV": 0.36, "−0.3 to 0 eV": 0.25, "0 to 0.3 eV": 0.41, "0 to 1.5 eV": 0.8}, "shares_at_the_fermi_level_percent": {"Zr 4d": 49, "Ga 4p": 19, "Au 5d": 11, "Ga 4s": 5, "the rest": 17}, "states_at_the_fermi_level_per_eV_per_atom_of_its_element": {"Au 5d": 0.063, "Zr 4d": 0.58, "Ga 4s": 0.06, "Ga 4p": 0.23}}, "structure": {"cell": {"a": 6.619}, "sites": [["Au", "8c", 0.25, 0.25, 0.25], ["Zr", "4a", 0, 0, 0], ["Ga", "4b", 0.5, 0.5, 0.5]], "relaxed_in": "r²SCAN", "starting_structure": "a calculated one from the Alexandria database"}, "ground_state": {"method": "r²SCAN", "program": "our DFT code", "energy_above_hull_meV_per_atom": 95, "magnetic_order": "none"}, "notes_on_the_results": {"notes": ["Within 1.5 eV of the Fermi level the density of states, per eV and atom and averaged over about 0.1 eV, is highest (1.60) at +1.35 eV. Within 1.5 eV of the Fermi level it is lowest (0.24) at −0.25 eV."]}, "run_times": {"this_property": ["Our DFT code, r²SCAN single point with density of states (4 atoms, 9×9×9 k-mesh, 17×17×17 k-mesh for the density of states): 18 s on 4 vCPUs (Intel Xeon)."]}}